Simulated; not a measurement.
{"formula": "K2Li4SbAs", "space_group": "Pmm2", "property": "electric field gradients and quadrupole couplings", "method": {"name": "r²SCAN", "program": "dft", "known_error": "In our tests on 74 crystals, 83 quadrupole couplings of various elements lay typically 10% from the measured ones, and within 25% four times in five, though small ones can be far off."}, "notes": ["The gradients are for atoms at rest. Vzz is the tensor's principal value of largest size. A coupling is the size of eQVzz/h, for the isotope's tabulated quadrupole moment Q (Stone, IAEA, INDC(NDS)-0833, 2021). A site's number counts its element's sites in the structure's order.", "Spin–orbit coupling is left out, which can move the gradients at and beside Sb. In our tests it moved some heavy elements' by next to nothing, and Bi's in Bi₂Se₃ by over half."], "caution": "Some of these results are doubtful; see the notes after them.", "structure": {"cell": {"a": 4.606, "b": 6.882, "c": 6.422}, "sites": [["K", "1a", 0, 0, 0], ["K", "1d", 0.5, 0.5, 0.2056], ["Li", "2g", 0, 0.1866, 0.4901], ["Li", "2h", 0.5, 0.2915, 0.6853], ["Sb", "1b", 0, 0.5, 0.7661], ["As", "1c", 0.5, 0, 0.4295]], "relaxed_in": "r²SCAN", "starting_structure": "a calculated one from the Open Quantum Materials Database"}, "values": {"sites": {"K1": {"Vzz_1e21_V_per_m2": 0.97, "asymmetry": 0.09, "isotope": "39K", "quadrupole_coupling_size_MHz": 1.41, "highest_NQR_line_MHz": 0.707}, "K2": {"Vzz_1e21_V_per_m2": -0.9, "asymmetry": 0.78, "isotope": "39K", "quadrupole_coupling_size_MHz": 1.31, "highest_NQR_line_MHz": 0.717}, "Li1": {"Vzz_1e21_V_per_m2": 0.28, "asymmetry": 0.26, "isotope": "7Li", "quadrupole_coupling_size_MHz": 0.268, "highest_NQR_line_MHz": 0.135}, "Li2": {"Vzz_1e21_V_per_m2": 0.28, "asymmetry": 0.33, "isotope": "7Li", "quadrupole_coupling_size_MHz": 0.268, "highest_NQR_line_MHz": 0.136}, "Sb": {"Vzz_1e21_V_per_m2": 9.33, "asymmetry": 0.88, "isotope": "121Sb", "quadrupole_coupling_size_MHz": 123, "highest_NQR_line_MHz": 33.1}, "As": {"Vzz_1e21_V_per_m2": 4.85, "asymmetry": 0.02, "Vzz_axis": "along c", "isotope": "75As", "quadrupole_coupling_size_MHz": 36.5, "highest_NQR_line_MHz": 18.2}}}, "ground_state": {"method": "r²SCAN", "program": "dft", "energy_above_hull_meV_per_atom": 24, "magnetic_order": "none"}, "notes_on_the_results": {"notes": ["By Löwdin's projections, As's p orbital along the axis of Vzz holds 1.61 electrons, and the two across it 1.65 each on average. These counts move charge from anions to cations, so they compare only between sites with like neighbours, and to about 0.03 electron. In our tests an imbalance of under 0.2 electron followed the gradient poorly.", "Where the asymmetry is near 1, Vzz's sign and axis say little.", "The remaining notes are on the crystal's structure and ground state.", "Without spin–orbit coupling, a narrow gap in r²SCAN of a compound of Sb, Te, Hg or Tl can be too wide as well as too narrow."]}, "run_times": {"this_property": ["r²SCAN single point with electric field gradients (8 atoms, 200 k-points): 17 s on 4 vCPUs (Intel Xeon).", "r²SCAN single point (8 atoms, 200 k-points): 21 s on 4 vCPUs (Intel Xeon).", "Together these used 2.5 vCPU-minutes."]}}